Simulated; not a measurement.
{"material": "amorphous Bi₅₇Si₃₁Zn₁₂ oxide", "family": "optical oxide films and glasses", "design": {"base": "Bi", "second": "Zn", "second_percent": 12, "third": "Si", "third_percent": 31, "fourth": null, "fourth_percent": 0}, "nominal_atomic_percent": {"Bi": 21.97, "O": 61.46, "Si": 11.95, "Zn": 4.62}, "method": "One cell of this glass, which learned potentials quenched from the melt and DFT then relaxed. One cell's values scatter about the glass's. Springs kept the hot anions from pairing. So fast a quench leaves more disorder than a real glass has, and the composition may really crystallise or unmix. VASP then calculated the cells in r²SCAN+rVV10 at one k-point, without spin. A cell counts as relaxed if no force is over 0.15 eV/Å. A learned potential proposes how the ions follow a strain or a field, and directions in which it slides are pinned. That can leave one cell's modulus a fifth too high. The moduli are Voigt's averages, an upper bound. Neighbours are counted within 1.32 times the cation's usual distance to its three nearest anions, and their means are over the cations. The mean bond length averages each kind of bond's median. The formation energy is from the elements' crystals and molecules, whose runs had their own cutoff and k-meshes, with no correction. The electrons' responses are plain r²SCAN's. ε∞ and the Born charges are from our DFT code, by perturbation theory on a 3×3×3 mesh, and the ions' part of κ from its r²SCAN+rVV10 forces at one k-point. For the charges and the ions' part, our DFT code first relaxed each cell's atoms and volume again, in r²SCAN+rVV10. ε∞, the other values and any relaxed structure shown are of the cells as VASP had relaxed them. The spectrum is VASP's, of independent electrons on a 2×2×2 mesh, with the empty bands raised by HSE06's shift. Tauc's line is fitted where α is 30,000 to 200,000 per cm, and no gap is given where it ends well below the cells' lowest transitions. The index is at 633 nm, from our DFT code's ε∞, with that spectrum's dispersion.", "check_against_measurements": {"summary": "Against measurements on dense films and bulk glasses of oxides and oxynitrides, this method's mean error, and its root-mean-square error in a change, were: density 1% low and 5% (45 cases); Young's modulus 18% low and 21% (29 cases); index 1% high and 3% (34 cases); dielectric constant κ 3% low and 37% (76 cases); Tauc gap 13% low and 23% (31 cases, and 1 with no value). Over amorphous materials of all sorts, they were 1% high and 2% for 50 bond lengths, and 1% high and 13% for 53 coordination numbers. No formation energy or thermal conductivity was compared. Those cases had ε∞, the Born charges and the forces from VASP, so the index and κ with our DFT code's haven't been compared with measurements.", "properties": {"density": {"bar": "met", "least_change_taken_as_resolved": "12%"}, "Young's modulus": {"bar": "missed, with an error in a change of 21% (23% among films), against a bar of 11% and 64% for predicting no change", "least_change_taken_as_resolved": "26%"}, "refractive index": {"bar": "missed, with an error in a change of 4.1% among films, against a bar of 3.5% and 19% for predicting no change", "least_change_taken_as_resolved": "7%"}, "dielectric constant κ": {"bar": "missed, with an error in a change of 37% (45% among films), against a bar of 15% and 90% for predicting no change", "least_change_taken_as_resolved": "57%"}, "Tauc gap": {"bar": "missed, with an error in a change of 23%, against a bar of 9% and 39% for predicting no change", "least_change_taken_as_resolved": "26%"}, "mean bond length": {"bar": "missed, with an error in a change of 2.7% among films, against a bar of 2% and 22% for predicting no change", "least_change_taken_as_resolved": "4%"}, "mean coordination number": {"bar": "missed, with an error in a change of 13% (15% among films), against a bar of 10% and 69% for predicting no change", "least_change_taken_as_resolved": "17%"}}}, "atoms_in_the_cell": {"Bi": 22, "O": 62, "Si": 12, "Zn": 5}, "density_g_per_cm3": 6.622, "youngs_modulus_gpa": 58.691, "mean_coordination": 4.744, "mean_bond_length_angstrom": 2.094, "formation_energy_ev_per_atom": -1.962, "static_dielectric_constant": 17.498, "refractive_index": 2.072, "tauc_gap_ev": 3.839, "bulk_modulus_gpa": 41.641, "shear_modulus_gpa": 23.196, "electronic_dielectric_constant": 4.083, "hse06_gap_between_levels_at_gamma_ev": 3.819, "failures": [], "structure_from_the_learned_potential": {"cubic_cell_side_angstrom": 11.709, "positions_angstrom": {"Bi": [[3.473, 10.834, 7.512], [5.467, 8.859, 10.26], [2.235, 2.023, 5.28], [3.975, 4.895, 4.956], [3.799, 4.669, 9.696], [11.397, 10.73, 6.481], [2.467, 7.396, 7.896], [3.204, 3.811, 1.721], [11.654, 3.84, 3.195], [9.09, 7.906, 6.891], [0.003, 3.144, 11.153], [9.538, 7.467, 0.144], [7.726, 10.674, 1.137], [2.62, 9.353, 4.121], [5.995, 0.951, 10.193], [8.513, 4.162, 8.986], [7.617, 4.646, 5.459], [5.702, 6.889, 2.58], [1.665, 6.697, 0.125], [9.439, 0.624, 9.627], [8.129, 3.691, 1.469], [6.902, 11.456, 7.037]], "O": [[0.286, 7.524, 8.678], [8.196, 5.148, 11.24], [5.158, 10.138, 6.116], [6.877, 10.348, 10.9], [5.6, 8.67, 3.942], [9.613, 2.72, 10.125], [7.171, 5.865, 7.238], [3.285, 2.937, 6.983], [1.03, 11.188, 8.159], [1.445, 11.078, 3.756], [10.568, 2.875, 1.313], [9.422, 9.541, 0.852], [1.12, 1.85, 3.053], [11.616, 11.591, 1.6], [1.788, 3.991, 4.728], [10.412, 7.298, 3.156], [9.295, 8.079, 9.942], [2.308, 11.676, 10.452], [1.157, 4.595, 1.639], [5.812, 4.993, 10.222], [9.112, 5.01, 2.827], [6.442, 7.257, 11.589], [0.032, 1.24, 9.951], [8.88, 0.423, 2.884], [2.793, 6.745, 9.916], [4.095, 2.795, 4.213], [2.157, 9.577, 6.116], [10.147, 5.504, 8.675], [0.037, 2.724, 6.153], [4.495, 5.985, 8.005], [1.979, 2.295, 0.055], [1.121, 7.958, 3.841], [5.784, 3.509, 6.337], [10.168, 0.796, 7.13], [6.391, 7.921, 8.629], [7.833, 7.316, 2.476], [3.39, 5.083, 0.096], [1.034, 5.134, 8.071], [8.636, 6.553, 4.94], [7.524, 9.07, 5.929], [3.636, 5.538, 2.968], [9.62, 2.014, 4.824], [5.161, 1.068, 6.617], [6.035, 5.426, 4.185], [6.304, 4.954, 1.218], [5.068, 2.548, 8.88], [10.038, 9.789, 7.74], [7.628, 1.252, 8.599], [3.431, 9.106, 8.667], [5.368, 11.098, 8.845], [11.656, 8.102, 0.23], [11.577, 5.87, 5.005], [10.807, 8.406, 5.565], [9.295, 3.366, 7.049], [5.343, 7.502, 6.232], [7.425, 2.664, 3.432], [0.245, 5.625, 10.611], [11.652, 10.4, 10.409], [8.693, 0.578, 0.123], [2.48, 0.113, 1.445], [7.214, 0.738, 4.999], [4.356, 1.144, 11.657]], "Si": [[8.961, 6.585, 3.342], [2.794, 0.888, 0.024], [8.33, 1.404, 4.016], [11.665, 5.936, 9.0], [6.629, 5.653, 11.442], [5.862, 6.771, 7.61], [1.216, 0.323, 2.462], [5.956, 8.833, 5.497], [11.447, 7.381, 4.45], [4.839, 2.54, 7.285], [10.212, 2.231, 6.363], [0.844, 11.562, 9.738]], "Zn": [[10.055, 1.012, 1.473], [0.569, 4.63, 6.296], [11.342, 9.956, 0.615], [5.757, 2.039, 4.743], [10.858, 8.959, 9.404]]}}, "structure_relaxed_by_dft": {"cubic_cell_side_angstrom": 11.618, "positions_angstrom": {"Bi": [[3.446, 10.799, 7.454], [5.304, 8.864, 10.148], [2.215, 1.986, 5.228], [3.984, 4.863, 4.951], [3.712, 4.601, 9.595], [11.356, 10.58, 6.389], [2.428, 7.335, 7.798], [3.163, 3.789, 1.747], [11.526, 3.849, 3.205], [9.021, 7.834, 6.941], [0.021, 3.159, 11.074], [9.372, 7.393, 0.09], [7.607, 10.576, 1.204], [2.641, 9.282, 4.111], [6.022, 0.936, 10.186], [8.384, 4.114, 8.899], [7.602, 4.611, 5.385], [5.617, 6.823, 2.492], [1.659, 6.648, 0.163], [9.425, 0.624, 9.512], [8.068, 3.633, 1.422], [6.864, 11.315, 7.016]], "O": [[0.266, 7.472, 8.589], [8.123, 5.091, 11.126], [5.096, 10.064, 6.039], [6.738, 10.338, 10.855], [5.558, 8.632, 3.861], [9.572, 2.723, 10.048], [7.127, 5.826, 7.2], [3.26, 2.939, 6.928], [1.073, 11.08, 8.098], [1.402, 10.991, 3.772], [10.426, 2.876, 1.318], [9.308, 9.465, 0.814], [1.121, 1.848, 3.02], [11.511, 11.5, 1.591], [1.782, 3.972, 4.661], [10.346, 7.284, 3.119], [9.163, 8.024, 9.762], [2.373, 11.587, 10.374], [1.1, 4.603, 1.595], [5.754, 4.97, 10.079], [9.05, 4.982, 2.807], [6.406, 7.224, 11.474], [0.106, 1.271, 9.835], [8.823, 0.347, 2.861], [2.767, 6.703, 9.833], [4.087, 2.753, 4.168], [2.087, 9.494, 6.107], [10.031, 5.483, 8.57], [0.083, 2.678, 6.133], [4.424, 5.918, 7.898], [2.015, 2.268, 0.1], [1.174, 7.837, 3.812], [5.761, 3.485, 6.291], [10.089, 0.784, 7.131], [6.287, 7.902, 8.541], [7.775, 7.284, 2.406], [3.371, 5.061, 0.103], [1.039, 5.078, 8.037], [8.57, 6.545, 4.902], [7.469, 9.021, 5.893], [3.592, 5.564, 2.958], [9.604, 1.947, 4.779], [5.124, 1.046, 6.588], [6.006, 5.379, 4.109], [6.212, 4.911, 1.176], [5.015, 2.528, 8.846], [9.963, 9.73, 7.706], [7.596, 1.273, 8.52], [3.41, 9.04, 8.595], [5.298, 10.982, 8.827], [11.51, 8.022, 0.171], [11.449, 5.788, 4.947], [10.786, 8.333, 5.569], [9.237, 3.363, 6.956], [5.294, 7.423, 6.133], [7.395, 2.606, 3.413], [0.2, 5.575, 10.542], [11.592, 10.358, 10.365], [8.527, 0.602, 0.137], [2.472, 0.046, 1.463], [7.196, 0.68, 4.993], [4.402, 1.107, 0.071]], "Si": [[8.891, 6.569, 3.303], [2.833, 0.863, 0.072], [8.298, 1.344, 3.995], [11.548, 5.89, 8.93], [6.549, 5.619, 11.316], [5.796, 6.719, 7.539], [1.199, 0.313, 2.459], [5.915, 8.768, 5.419], [11.377, 7.32, 4.415], [4.812, 2.525, 7.248], [10.158, 2.197, 6.329], [0.899, 11.487, 9.67]], "Zn": [[9.95, 0.998, 1.416], [0.599, 4.594, 6.256], [11.241, 9.851, 0.65], [5.734, 1.983, 4.703], [10.79, 8.915, 9.383]]}}, "run_times": ["r²SCAN response to a field in our DFT code, 8 runs (99 to 101 atoms): 29 to 48 s each on one H100.", "r²SCAN+rVV10 relaxation in our DFT code, 4 runs (99 to 101 atoms): 80 to 158 s each on 8 vCPUs (AMD EPYC, Intel Xeon).", "r²SCAN+rVV10 force constants in our DFT code, along moves proposed by the learned potential PET-MAD-S 1.6, 4 runs (99 to 101 atoms): 172 to 301 s each on 8 vCPUs (AMD EPYC, Intel Xeon)."]}